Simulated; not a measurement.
{"formula": "Bi2CuFeO6", "space_group": "R3", "property": "infrared spectrum", "method": {"name": "r²SCAN+U (U = 2.5 eV on Fe), from the harmonic vibrations at Γ and the Born charges, with those charges from Berry phases, and with the electronic permittivity in HSE06", "program": "dft", "known_error": "In our tests of r²SCAN on 200 measured infrared and Raman lines of 41 crystals, half of the frequencies were within 1.6% and nine in ten within 7%, soft ones worst, but no intensity was compared with a measurement; none of those tests was on a magnet."}, "notes": ["In our tests HSE06's electronic permittivity was 5% below the measured one in MnO, and 7 to 25% below PBEsol+U's in four oxides.", "By symmetry, the optical modes are 9A + 9E, seen in both Raman and infrared spectra.", "Only a few kinds of bond are examined in naming a mode's motion, so it may also stretch others.", "The lines are at their harmonic, transverse frequencies. Stability away from Γ wasn't calculated. Intensities are areas, averaged over directions and for a mole of the formula as it's written. A relative one has the largest as 100. Brackets give the direction of the field that is absorbed. Only the main shares of the kinetic energy are given.", "r²SCAN can greatly overstate the polar distortion of a salt of Pb or Bi, and the frequencies and the static permittivity may then be well off.", "The values leave out spin–orbit coupling.", "The remaining notes are on the crystal's structure and ground state.", "r²SCAN binds monovalent Cu in oxides too weakly against divalent Cu and the metal, by about 0.1 eV for each Cu atom in our test against measurement. So it makes Cu₂O unstable against CuO and Cu, though the real one is stable.", "r²SCAN+U can choose the wrong magnetic order, or give one to a crystal that really has none."], "caution": "The crystal's structure or ground state is in some doubt; see the notes after the results.", "values": {"infrared_active_lines": 18, "strongest_line_cm-1": 299, "its_intensity_km_per_mol": 2593, "total_intensity_km_per_mol": 11266, "highest_polar_longitudinal_frequency_cm-1": 601, "lines": [{"frequency_cm-1": 81, "symmetry": "E (⊥ c)", "relative_intensity": 15, "raman_active": true, "kinetic_energy": "Bi 87%"}, {"frequency_cm-1": 113, "symmetry": "A (∥ c)", "relative_intensity": 0, "raman_active": true, "kinetic_energy": "Bi 93%"}, {"frequency_cm-1": 131, "symmetry": "E (⊥ c)", "relative_intensity": 54, "raman_active": true, "kinetic_energy": "Bi 42%, O 32%"}, {"frequency_cm-1": 154, "symmetry": "A (∥ c)", "relative_intensity": 21, "raman_active": true, "kinetic_energy": "O 41%, Bi 27%, Cu 19%"}, {"frequency_cm-1": 238, "symmetry": "A (∥ c)", "relative_intensity": 5, "raman_active": true, "kinetic_energy": "O 76%"}, {"frequency_cm-1": 245, "symmetry": "E (⊥ c)", "relative_intensity": 15, "raman_active": true, "kinetic_energy": "O 82%"}, {"frequency_cm-1": 280, "symmetry": "E (⊥ c)", "relative_intensity": 47, "raman_active": true, "kinetic_energy": "Fe 54%, O 30%"}, {"frequency_cm-1": 282, "symmetry": "A (∥ c)", "relative_intensity": 5, "raman_active": true, "kinetic_energy": "Fe 41%, O 34%, Cu 21%"}, {"frequency_cm-1": 299, "symmetry": "A (∥ c)", "relative_intensity": 2, "raman_active": true, "kinetic_energy": "O 69%, Fe 18%"}, {"frequency_cm-1": 299, "symmetry": "E (⊥ c)", "relative_intensity": 100, "raman_active": true, "kinetic_energy": "O 49%, Cu 47%"}, {"frequency_cm-1": 329, "symmetry": "A (∥ c)", "relative_intensity": 78, "raman_active": true, "kinetic_energy": "O 71%, Cu 22%"}, {"frequency_cm-1": 338, "symmetry": "E (⊥ c)", "relative_intensity": 7, "raman_active": true, "kinetic_energy": "O 97%"}, {"frequency_cm-1": 368, "symmetry": "E (⊥ c)", "relative_intensity": 9, "raman_active": true, "kinetic_energy": "O 99%"}, {"frequency_cm-1": 416, "symmetry": "E (⊥ c)", "relative_intensity": 3, "raman_active": true, "kinetic_energy": "O 94%", "motion": "stretches Cu–O and Fe–O"}, {"frequency_cm-1": 452, "symmetry": "A (∥ c)", "relative_intensity": 0, "raman_active": true, "kinetic_energy": "O 98%"}, {"frequency_cm-1": 516, "symmetry": "E (⊥ c)", "relative_intensity": 56, "raman_active": true, "kinetic_energy": "O 95%", "motion": "stretches Fe–O and Cu–O"}, {"frequency_cm-1": 519, "symmetry": "A (∥ c)", "relative_intensity": 16, "raman_active": true, "kinetic_energy": "O 96%", "motion": "stretches Cu–O and Fe–O"}, {"frequency_cm-1": 598, "symmetry": "A (∥ c)", "relative_intensity": 0, "raman_active": true, "kinetic_energy": "O 99%", "motion": "stretches Fe–O and Cu–O"}]}, "structure": {"cell": {"a": 5.531, "c": 13.688}, "sites": [["Bi", "3a", 0, 0, 0], ["Bi", "3a", 0, 0, 0.4978], ["Cu", "3a", 0, 0, 0.7181], ["Fe", "3a", 0, 0, 0.222], ["O", "9b", 0.1104, 0.3519, 0.7897], ["O", "9b", 0.1132, 0.7639, 0.29]], "relaxed_in": "r²SCAN+U (U = 2.5 eV on Fe)", "starting_structure": "a calculated one, made by putting other elements into a structure from the Materials Project or the Crystallography Open Database and relaxing it with the learned potential PET-OMat"}, "ground_state": {"method": "r²SCAN+U", "program": "dft", "energy_above_hull_meV_per_atom": 40, "magnetic_order": "ferrimagnetic"}, "notes_on_the_results": {"notes": ["The Born charges, as means over directions and each element's atoms, are 4.72 for Bi, 2.67 for Cu, 4.71 for Fe and −2.80 for O. A line's dipole needn't follow from the mean Born charges, since their principal values run from −3.57 to −1.88 for O.", "The remaining notes are on the crystal's structure and ground state.", "The crystal has moments on Cu, which has no U, and in our tests on such compounds the gap in r²SCAN+U was typically a third of HSE06's."]}, "run_times": {"this_property": ["r²SCAN+U finite-difference Γ-point phonons with their ground state (10 atoms, 7×7×7 k-mesh, spin-polarised): 15 s on one H100 GPU.", "r²SCAN+U single point with Berry-phase polarisation, 16 runs (10 atoms, 7×7×7 k-mesh, spin-polarised): 22 s to 2.1 min each on 4 vCPUs, summing to 18 min.", "r²SCAN+U single point with Berry-phase polarisation, 5 runs (10 atoms, 7×7×7 k-mesh, spin-polarised): 26 to 47 s each on 16 vCPUs, summing to 3.0 min.", "HSE06 single point (10 atoms, 4×4×4 k-mesh, spin-polarised): 18 s on 16 vCPUs (AMD EPYC).", "HSE06 DFPT permittivity and Born charges with their ground state (10 atoms, 4×4×4 k-mesh, further k-points of its own for the field's response, spin-polarised): 4.5 min on 16 vCPUs (AMD EPYC).", "Together these used 3.3 vCPU-hours and 15 s of an H100."]}}